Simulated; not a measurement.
{"formula": "SrHfSi2O7", "space_group": "C2", "property": "spin–orbit splittings at the band edges", "method": {"name": "r²SCAN with spin–orbit coupling", "program": "dft", "known_error": "In our tests on 11 semiconductors with no atom heavier than tellurium, r²SCAN's split-off energies were typically 5% under the measured ones (in Carrier and Wei, arXiv:cond-mat/0403409), while its gaps are usually too narrow, and its spin splittings have had only one test against measurement (Sakano et al., arXiv:1205.3005)."}, "notes": ["The bands, and so the gap, were made self-consistent with spin–orbit coupling, with no atom moved.", "The remaining notes are on the crystal's structure and ground state.", "The gap in r²SCAN is typically 20 to 30% too narrow, by our tests."], "structure": {"cell": {"a": 7.023, "b": 8.707, "c": 4.674, "beta": 100.18}, "sites": [["Sr", "2a", 0, 0, 0], ["Hf", "2a", 0, 0.5993, 0], ["Si", "4c", 0.2095, 0.2749, 0.4256], ["O", "2b", 0, 0.2101, 0.5], ["O", "4c", 0.1361, 0.7794, 0.276], ["O", "4c", 0.1737, 0.436, 0.2461], ["O", "4c", 0.2218, 0.6428, 0.7806]], "relaxed_in": "r²SCAN", "starting_structure": "a calculated one from the Open Quantum Materials Database"}, "values": {"r²SCAN_gap_without_the_coupling_eV": 5.74, "r²SCAN_gap_with_the_coupling_eV": 5.74, "valence_top_at": "Γ", "conduction_bottom_at": "Γ", "valence_spin_splitting_meV": 0, "valence_spin_splitting_coefficient_α_eV_Å": "under 0.05", "conduction_spin_splitting_meV": 0, "conduction_spin_splitting_coefficient_α_eV_Å": "under 0.05"}, "ground_state": {"method": "r²SCAN", "program": "dft", "energy_above_hull_meV_per_atom": 26, "magnetic_order": "none"}, "notes_on_the_results": {"notes": ["Without the coupling, neither edge is a threefold level that lies clear of the other bands, so no split-off energy is given.", "Spins at the valence edge: the band's two branches lie within 1 meV of each other. Near Γ they have no splitting that is linear in k, or one with a coefficient under 0.05 eV Å. The fit gives about 0.010, which is too small to be resolved here.", "Spins at the conduction edge: the band's two branches lie within 1 meV of each other. Near Γ they have no splitting that is linear in k, or one with a coefficient under 0.05 eV Å. The fit gives about 0.026, which is too small to be resolved here.", "The remaining notes are on the crystal's structure and ground state.", "The crystal lies 26 meV per atom above another structure of this formula, one from OQMD in space group P2_1/c."]}, "run_times": {"this_property": ["r²SCAN+SOC single point with band energies (11 atoms, 75 k-points, with a search for the band edges over many further k-points): 23 s on 16 vCPUs (AMD EPYC)."]}}